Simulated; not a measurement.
{"formula": "HgCd3Te4", "space_group": "P-4m2", "property": "point defect", "of": {"defect": "La on Hg's site"}, "method": {"name": "HSE06 supercell at one k-point, with the atoms held where r²SCAN+rVV10 left them after a search in PBEsol, and corrected for its size", "program": "VASP 6.6.1, with our DFT code for the band gap and the permittivities, and pydefect 0.10.1 for the correction", "known_error": "Twenty donors' levels were 0.13 eV from measured ones on average, but the eight deeper than 0.1 eV were 0.3 off and the worst 1.2."}, "notes": ["Charges from +1 to −1 were calculated, in a supercell of 48 atoms whose images lie 10.3 Å apart. There, at one mean-value k-point, away from Γ, VASP relaxed ten defect structures with PBEsol, and then, with r²SCAN+rVV10, the best at each charge that the defect held. A relaxation stops, often at its first step in the second functional, once it is predicted to gain under 4 meV more in the first or 8 meV in the second, and that gain is counted. One that runs out of steps may have up to 50 meV left. The size correction (after Kumagai and Oba) uses a static permittivity of 12.3 to 13.4 by axis.", "Where La has a partly filled d or f shell, its levels are less sure, since its structures and spins are r²SCAN's, and a hybrid too can misplace such a shell.", "Only the nearest neighbours are listed, so longer bonds may be left out.", "A shallow level's depth isn't the hybrid's own, since the model takes its mass and permittivity from the study in r²SCAN.", "The remaining notes are on the crystal's structure and ground state.", "The ground state's two gaps alone don't show whether spin–orbit coupling has inverted the bands.", "Without spin–orbit coupling, a narrow gap in r²SCAN+rVV10 of a compound of Sb, Te, Hg or Tl can be too wide as well as too narrow.", "With spin–orbit coupling a gap in r²SCAN+rVV10 is usually too narrow, unless the bands are inverted, so it needn't be nearer the real one than the gap without."], "structure": {"cell": {"a": 4.611, "c": 13.03}, "sites": [["Hg", "1a", 0, 0, 0], ["Cd", "1d", 0, 0, 0.5], ["Cd", "2f", 0.5, 0.5, 0.2501], ["Te", "2g", 0, 0.5, 0.1256], ["Te", "2g", 0, 0.5, 0.625]], "relaxed_in": "r²SCAN+rVV10", "starting_structure": "a calculated one from the Alexandria database"}, "values": {"host_band_gap_eV": 1.11, "stable_charges": [1, 0], "transition_levels": [{"charges": "+1/0", "above_valence_band_eV": 1.11, "below_conduction_band_eV": 0.0, "kind": "shallow donor"}]}, "ground_state": {"method": "r²SCAN+rVV10", "program": "our DFT code", "energy_above_hull_meV_per_atom": 3, "magnetic_order": "none"}, "notes_on_the_results": {"notes": ["VASP then ran HSE06 on two of the defect's structures and on the perfect cell, with the atoms held. Those are the states that were stable in r²SCAN or might become so, and the hybrid hasn't tested any other charge. The valence-band top is the perfect cell's highest level, moved by r²SCAN's step from its k-point to the true top, and the gap of 1.1 eV is HSE06's by our DFT code. These values leave out spin–orbit coupling, which narrows the ground state's gap by 0.25 eV.", "As the Fermi level rises through the gap, the defect's charge goes from +1 to 0. (+1/0) is shallow: no deeper state of its electron was found, and a hydrogen-like model with a calculated band mass of 0.086 free-electron masses binds it by under 0.01 eV. No negative state was found to be stable in the gap.", "Counting from the valence-band top, the study from r²SCAN+rVV10's energies, in the same gap, has (+1/0) shallow, under 0.01 eV from the conduction-band bottom by a hydrogen-like model.", "At a charge of +1, it has 4 Te at 3.07 Å, where Hg had 4 Te at 2.83 Å."]}, "run_times": {"this_property": ["Our DFT code, r²SCAN single point, 2 runs (8 atoms): 8 s (32 k-points) and 12 s (128 k-points) on 4 vCPUs (AMD EPYC).", "Our DFT code, r²SCAN single point with band energies, 3 runs (8 atoms): from 11 s (100 k-points, bands at 3 k-points) to 29 s (100 k-points, bands at 63 k-points) on 4 vCPUs (AMD EPYC), summing to 52 s.", "Our DFT code, HSE06 single point (8 atoms, 50 k-points): 45 s on 16 vCPUs (AMD EPYC).", "Our DFT code, r²SCAN DFPT Γ-point phonons, permittivity and Born charges with their ground state (8 atoms, 128 k-points, further k-points of its own for the field's response): 83 s on 16 vCPUs (AMD EPYC).", "pydefect, finite-size charge corrections, 12 runs: 2 to 3 s each on 4 vCPUs, summing to 26 s.", "Its runs, timed or not, include those on the perfect crystal, and the semilocal search for the defect's structures."]}}